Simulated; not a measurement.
{"defect": "interstitial C", "place": "5.6 Å into the amorphous SiO₂ from interface 2, the C face, (000-1), of 4H-SiC under nitrided SiO₂", "stack": "nitrided SiO₂ on the polar faces of 4H-SiC", "series": ["interstitial C in a stack of nitrided SiO₂ on the polar faces of 4H-SiC, by its depth at interface 2, the C face, (000-1), of 4H-SiC under nitrided SiO₂"], "model": "The clean cell has 283 atoms and is 11.1 × 11.1 Å in the plane. It repeats 15 Å of 4H-SiC and 12 Å of amorphous SiO₂, with no vacuum. In the plane the 4H-SiC has r²SCAN's lattice constant (a = 3.078 Å). The film is one small, fully bonded network of about 2.3 g/cm³, which stands in for the glass. It has five N atoms near interface 1, but its band edges and permittivity are taken as the pure oxide's. Interface 1 has six Si–O and five Si–N bonds to the film, with one C adatom on three Si. Interface 2 has three C–Si and three C–O bonds to the film, with eight threefold N atoms in place of C. The cell is one of 48 networks that were annealed by switching bonds under a model of springs, with three H atoms on chosen sorts of site. The learned potential PET-MAD relaxed the lowest, and r²SCAN chose among eight for a low energy, a clean gap, a small field in the channel and a usual density. The cell was aged until 47 anneals and pushes with PET-MAD proposed nothing that r²SCAN put 0.01 eV lower. r²SCAN then relaxed its atoms and its period. A real interface has many local structures, and this is only one.", "method": "Plane-wave PAW DFT in our DFT code, with waves that fade out about a cutoff of 510 eV and end at 561, the one k-point (¼, ¼, ¼) and 0.01 eV of Gaussian smearing. The meta-GGA r²SCAN and the screened hybrid HSE06 each relaxed all the atoms, at a fixed lattice. The learned potential PET-MAD, which knows no charge, relaxed 78 starts near this site and proposed 25 forms. Rough neutral single points, and then the relaxed states' orbitals, suggested which charges could be stable with the Fermi level between about -1.6 and 4.7 eV on HSE06's scale below. No charge past ±4 was tried, nor past ±2 in a cell that differs from the clean one only by an O atom or an added H. r²SCAN relaxed the likeliest forms, and some that were built by rule, with the charge +2, +1, 0, −1, −2, −3 or −4. In each charge that it held, it also relaxed any new form among the lowest two that another learned potential found from those forms and 32 or more distortions. That search had two rounds, whose starts and forms are counted together, repeats included. The second had more and other distortions, and handed up to twice as many forms to r²SCAN. A state had counted only by a dangling bond that the defect had made further out, so its charge and those beside it then had two more rounds of the search from distortions. In the end each charge's Gaussian was moved across the layers from the defect's centre, by its fitted dipole over that charge and by 4 Å at most. The dipole was fitted again there, and that correction is the one used unless it gave a lower energy. The forms were then ranked again. HSE06 relaxed the lowest of them and further starts, with the charge +2, +1, 0, −1 or −2. Each charge's lowest state was then solved again, in every functional, with a free spin and a search for lower electronic states. A charge counts only if it stays at the defect. Its periodic images are removed by this study's own solution of Komsa and Pasquarello's model, with a Gaussian charge and a fitted dipole between layers of calculated permittivity, lined up at the far atoms. As a check, HSE06 relaxed each state again in a cell of twice the area, without that search. A layer's band edges are calculated apart, in the same functional on a k-mesh, and lined up by the potential at its inner atoms. They are the bulk material's, and lack a thin layer's confinement, though a monolayer's are those of the lone sheet. A crystal's have r²SCAN's shift from spin–orbit coupling, which nothing else has, and a glass's lie in the tails of its bands. No energy has vibrations or temperature.", "known_errors": "Against 10 measured levels of dangling bonds at Si and SiC under SiO₂, HSE06 was 0.58 eV off on average (28% of the gap). That failed our check, as it did no better between like cases than predicting no change. On Si its +1/0 levels were on average 0.31 eV too low (28%), and its 0/−1 levels 0.13 eV too high (12%). On SiC those of a C adatom over a second-layer C, which may not be the measured centre, were 2.01 eV too high (62%). On the hollow site, which was tried afterwards, its +1/0 level was 0.43 eV too low (13%), and its 0/−1 level 0.92 eV too high (28%). Against 46 measured levels of main-group defects in bulk crystals, placed in the middle of such stacks' channels, HSE06 gave a value for 43, and was 0.13 eV off on average (7% of the gap). That missed our marks, but beat predicting no change between like cases. Against 24 measured levels of transition metals placed likewise, HSE06 was 0.18 eV off on average (13% of the gap). That passed our check. Against 9 measured levels in insulators, which are less surely assigned, HSE06 gave a value for 7, and was 0.54 eV off on average (8% of the insulator's calculated gap), mostly too low. That missed our marks, but beat predicting no change between like cases. Against 36 measured valence offsets at insulators, HSE06 was 0.73 eV off on average (36% of their size), mostly too low. That missed our marks, but beat predicting no change between like cases. HSE06's isotropic hyperfine couplings were a median of 22% from 9 measured ones. That missed our marks, but beat predicting no change between like cases. A 4×4 k-mesh moved r²SCAN's formation energies of seven defects by up to 0.03 eV (about 1%) in a stack on Si that is 12 Å wide, and a Si vacancy's by 0.18 eV (about 5%) in one of 11 Å. The search for forms had one round unless the method says two, and it can miss a lower one, above all in a glass. After one round, a harder search put some charge over 0.1 eV lower in r²SCAN in 18 of 70 random defects, by 0.55 eV on average (19% of those formation energies) and up to 1.3. After two, a third round did so in 8 of 50 others, by 0.47 eV on average (23% of those formation energies) and up to 1.0. A state with fewer than two unpaired electrons had our DFT code's light search for lower electronic states, and its standard one lowered none of 180 such states. In 139 defects, VASP's r²SCAN levels on the same structures differed by 0.02 eV on average (0.8% of the first layer's HSE06 gap).", "notes": ["In HSE06 these atoms have left their sites in the clean stack, by up to 3.4 Å: in charge +1 and −1, O275; in charge 0, O235; in charge −2, O235 and O275. The energies and levels of such a charge include that rearrangement.", "In charge −1 the atoms ended in different forms in HSE06 and r²SCAN, so part of their difference is one of structure.", "In HSE06's charge +1, −1 and −2 the defect's rebonding has left C8 short of a bond, about 8 Å away and 0.9 Å into the 4H-SiC from interface 2, the C face, (000-1), of 4H-SiC under nitrided SiO₂. In charge +1 an unpaired electron is centred there. In HSE06's charge −1 the defect's rebonding has left Si219 short of a bond, about 6 Å away and 3.1 Å into the amorphous SiO₂ from interface 2, the C face, (000-1), of 4H-SiC under nitrided SiO₂. In charge −1 an unpaired electron is centred there. A carrier on such an atom counts as staying at the defect, but the place given doesn't follow it there.", "In HSE06's charge +1, −1 and −2 one of the interface's own C–O bonds has broken (C8–O275), which takes up to two electrons. A level that breaks it may be the stack's own, and not the defect's.", "In HSE06's charge +1 and −1 the added atom has pushed one of the stack's own over 2 Å away. The place given is the added atom's, and the trap may lie several Å from it.", "A cell of twice the area moves HSE06's energy of charge +2 by +0.17 eV and −2 by +0.17 eV, so the values aren't converged to better than that.", "The defect may have further levels in its own layer's wider gap, since a charge whose orbital lies in the bands of 4H-SiC can't be kept on it here.", "In charge +1 the added C is in a CO molecule. In HSE06 a form in which that C has the unpaired electron, and the bonds of +2, lies 0.02 eV higher."], "conventions": "Edges, levels and orbitals count from each functional's own valence edge of 4H-SiC, where that layer comes nearest to the defect. A formation energy has the Fermi level there, and exchanges atoms with graphite. A solid element has its r²SCAN structure, a dense k-mesh, and no spin unless it's Cr, Mn, Fe, Co or Ni. Atoms keep their numbers in the clean stack. The near atoms' places count from the defect's centre, with z across the layers. Each is at its periodic image nearest that, so a bond may cross the cell's edge. An IAO charge is an atom's charge in our DFT code's intrinsic atomic orbitals. A distortion includes any shift of whole layers against each other, which so small a cell can exaggerate.", "band_edges_eV": {"HSE06": {"4H-SiC": {"valence": 0.0, "conduction": 3.13}, "amorphous SiO₂": {"valence": -2.32, "conduction": 5.15}}, "HISS": {"4H-SiC": {"valence": 0.0, "conduction": 3.67}, "amorphous SiO₂": {"valence": -2.69, "conduction": 5.85}}, "TASK": {"4H-SiC": {"valence": 0.0, "conduction": 2.96}, "amorphous SiO₂": {"valence": -2.13, "conduction": 6.37}}, "r²SCAN": {"4H-SiC": {"valence": 0.0, "conduction": 2.6}, "amorphous SiO₂": {"valence": -1.89, "conduction": 4.47}}, "G₀W₀ from HSE06, in the bulk crystal, on HSE06's scale, with no like correction to the defect's levels": {"known_error": "G₀W₀'s edges aren't shown to be better than the hybrids'. It has no vertex terms or vibrations, its gap of Si is 1.41 eV, or 26% over the 1.12 measured at room temperature, and a start from r²SCAN made seven crystals' gaps 6 to 15% narrower.", "4H-SiC": {"valence": -0.68, "conduction": 3.01}}}, "lowest held charges as the Fermi level rises through the gap of 4H-SiC": {"HSE06": ["+2", "0", "−1", "−2"], "HISS": ["+2", "0", "−1", "−2"], "TASK": ["+1", "−1"], "r²SCAN": ["+2", "+1", "0", "−1"]}, "charge_transition_levels": [{"charges": "+2/+1", "eV": {"HSE06": 1.3, "HISS": 1.62, "TASK": -1.17, "r²SCAN": 0.47}, "against 4H-SiC": {"in the gap": ["HSE06", "HISS", "r²SCAN"], "under the valence edge": ["TASK"]}, "in_HSE06": {"both_charges_can_be_the_lowest": false, "mass_weighted_distortion_angstrom_root_u": 26.6, "note": "The two charges differ in their bonds, so the distortion and any relaxation energy include that rebonding, which may have a barrier.", "from the edges of 4H-SiC, eV": {"over_valence": 1.3, "under_conduction": 1.83}, "from the edges of amorphous SiO₂, eV": {"over_valence": 3.62, "under_conduction": 3.85}, "at the fixed atoms of charge +2": {"vertical_level_eV": 2.69, "relaxation_energy_eV": 1.39}, "eV in a cell of twice the area": 1.07}}, {"charges": "+2/0", "eV": {"HSE06": 1.0, "HISS": 1.32, "TASK": 0.3, "r²SCAN": 0.53}, "against 4H-SiC": {"in the gap": ["HSE06", "HISS", "TASK", "r²SCAN"]}, "in_HSE06": {"both_charges_can_be_the_lowest": true, "mass_weighted_distortion_angstrom_root_u": 16.1, "note": "The two charges differ in their bonds, so the distortion and any relaxation energy include that rebonding, which may have a barrier.", "from the edges of 4H-SiC, eV": {"over_valence": 1.0, "under_conduction": 2.13}, "from the edges of amorphous SiO₂, eV": {"over_valence": 3.32, "under_conduction": 4.15}, "eV in a cell of twice the area": 0.92}}, {"charges": "+1/0", "eV": {"HSE06": 0.71, "HISS": 1.03, "TASK": 1.76, "r²SCAN": 0.59}, "against 4H-SiC": {"in the gap": ["HSE06", "HISS", "TASK", "r²SCAN"]}, "in_HSE06": {"both_charges_can_be_the_lowest": false, "mass_weighted_distortion_angstrom_root_u": 22.0, "note": "The two charges differ in their bonds, so the distortion and any relaxation energy include that rebonding, which may have a barrier.", "from the edges of 4H-SiC, eV": {"over_valence": 0.71, "under_conduction": 2.43}, "from the edges of amorphous SiO₂, eV": {"over_valence": 3.03, "under_conduction": 4.45}, "at the fixed atoms of charge +1": {"vertical_level_eV": 1.72}, "eV in a cell of twice the area": 0.76}}, {"charges": "0/−1", "eV": {"HSE06": 2.9, "HISS": 3.22, "TASK": 1.46, "r²SCAN": 2.13}, "against 4H-SiC": {"in the gap": ["HSE06", "HISS", "TASK", "r²SCAN"]}, "in_HSE06": {"both_charges_can_be_the_lowest": true, "mass_weighted_distortion_angstrom_root_u": 22.4, "note": "The two charges differ in their bonds, so the distortion and any relaxation energy include that rebonding, which may have a barrier.", "from the edges of 4H-SiC, eV": {"over_valence": 2.9, "under_conduction": 0.23}, "from the edges of amorphous SiO₂, eV": {"over_valence": 5.22, "under_conduction": 2.25}, "at the fixed atoms of charge −1": {"vertical_level_eV": 1.33}, "eV in a cell of twice the area": 2.92}}, {"charges": "−1/−2", "eV": {"HSE06": 3.1, "HISS": 3.6, "TASK": 3.46, "r²SCAN": 2.83}, "against 4H-SiC": {"in the gap": ["HSE06", "HISS"], "over the conduction edge": ["TASK", "r²SCAN"]}, "in_HSE06": {"both_charges_can_be_the_lowest": true, "mass_weighted_distortion_angstrom_root_u": 19.7, "note": "The two charges differ in their bonds, so the distortion and any relaxation energy include that rebonding, which may have a barrier.", "from the edges of 4H-SiC, eV": {"over_valence": 3.1, "under_conduction": 0.03}, "from the edges of amorphous SiO₂, eV": {"over_valence": 5.42, "under_conduction": 2.05}, "at the fixed atoms of charge −2": {"vertical_level_eV": 1.55, "relaxation_energy_eV": 1.56}, "eV in a cell of twice the area": 3.26}}], "U = E(q+1) + E(q−1) − 2E(q), in eV, by q": {"+1": {"HSE06": -0.59, "HISS": -0.59, "TASK": 2.92, "r²SCAN": 0.12}, "0": {"HSE06": 2.2, "HISS": 2.19, "TASK": -0.3, "r²SCAN": 1.54}, "−1": {"HSE06": 0.2, "HISS": 0.37, "TASK": 2.0, "r²SCAN": 0.7}}, "charge_states": [{"charge": "+2", "formation_energy_eV": {"HSE06": 2.24, "HISS": 1.79, "r²SCAN": 3.26}, "in_HSE06": {"net_spin_moment_mu_B": 0, "atoms": [{"atom": "C284", "bonds_angstrom": {"O231": 1.259, "O235": 1.262, "Si218": 1.911}, "bond_angles_degrees": [105.1, 122.2, 132.7], "iao_charge": 0.36}, {"atom": "Si218", "bonds_angstrom": {"O246": 1.569, "O234": 1.638, "O278": 1.695, "C284": 1.911}, "bond_angles_degrees": [88.5, 101.8, 108.7, 118.0, 118.2, 122.4], "iao_charge": 1.67, "iao_charge_in_the_clean_stack": 1.84}, {"atom": "O231", "bonds_angstrom": {"C284": 1.259, "Si190": 1.733}, "bond_angles_degrees": [133.8], "iao_charge": -0.46, "iao_charge_in_the_clean_stack": -0.91}, {"atom": "O235", "bonds_angstrom": {"C284": 1.262, "Si197": 1.711}, "bond_angles_degrees": [149.7], "iao_charge": -0.48, "iao_charge_in_the_clean_stack": -0.91}], "new_bonds_angstrom": {"Si218–O278": 1.7, "Si218–C284": 1.91, "O231–C284": 1.26, "O235–C284": 1.26}, "broken_bonds_angstrom": {"Si218–O231": 2.92, "Si218–O235": 2.55}, "largest_move_of_a_host_atom_angstrom": {"within 5 Å": 1.03, "beyond": 0.47}, "localised_orbitals": [{"eV": 1.72, "spin": "both", "filling": 0.0, "share_on_the_near_atoms": 0.98, "largest_shares": {"C284": 0.48, "O235": 0.16, "O231": 0.15, "Si218": 0.07}}], "included_correction_for_periodic_images_eV": 0.56, "near_atoms_angstrom": {"O235": [-0.33, 1.07, 0.25], "C284": [-0.13, 1.8, -0.76], "Si197": [-0.08, 0.75, 1.91], "O224": [0.52, -0.71, 1.95], "Si218": [-1.3, 1.11, -2.11], "O231": [0.72, 2.73, -0.77], "O246": [-2.57, 0.74, -1.27], "O234": [-0.48, 0.01, -3.0], "O277": [-1.5, 0.89, 2.58], "O281": [0.96, 1.86, 2.32], "Si198": [1.75, -1.52, 2.67], "O228": [2.6, -2.14, 1.46], "O240": [-3.55, -1.46, -0.3], "Si215": [-3.86, 0.11, -0.46], "O244": [-3.97, 0.86, 0.94], "O239": [3.29, -2.39, -1.07], "O278": [-1.51, 2.02, -3.52], "Si190": [1.37, 3.75, -2.0]}}, "change of HSE06's formation energy in a cell of twice the area, eV": 0.17, "higher_forms_without_the_electronic_search": {"HSE06": [{"eV_higher": 0.06, "net_spin_moment_mu_B": 0, "new_bonds_angstrom": {"Si218–O278": 1.7, "Si218–C284": 1.89, "O235–C284": 1.26, "O246–C284": 1.25}, "broken_bonds_angstrom": {"Si218–O235": 2.68, "Si218–O246": 2.73}}], "r²SCAN": [{"eV_higher": 0.14, "net_spin_moment_mu_B": 0, "new_bonds_angstrom": {"Si218–O278": 1.71, "Si218–C284": 1.88, "O235–C284": 1.26, "O246–C284": 1.26}, "broken_bonds_angstrom": {"Si218–O235": 2.68, "Si218–O246": 2.72}}, {"eV_higher": 0.61, "net_spin_moment_mu_B": 0, "new_bonds_angstrom": {"Si215–C284": 1.95, "Si218–O278": 1.68, "O235–C284": 1.28, "O246–C284": 1.28}, "broken_bonds_angstrom": {"Si215–O246": 2.72, "Si218–O235": 2.8}}, {"eV_higher": 0.88, "net_spin_moment_mu_B": 0, "new_bonds_angstrom": {"Si197–C284": 1.98, "Si218–O278": 1.71, "O235–C284": 1.12}, "broken_bonds_angstrom": {"Si197–O235": 3.05, "Si218–O235": 3.1}}, {"eV_higher": 0.93, "net_spin_moment_mu_B": 0, "new_bonds_angstrom": {"Si197–O275": 1.68, "Si218–O278": 1.76, "O235–C284": 1.13}, "broken_bonds_angstrom": {"C8–O275": 2.7, "Si197–O235": 4.21, "Si218–O235": 4.28}}, {"eV_higher": 1.2, "net_spin_moment_mu_B": 0, "new_bonds_angstrom": {"Si197–C284": 1.98, "Si218–O278": 1.74, "O235–C284": 1.28, "O246–C284": 1.27}, "broken_bonds_angstrom": {"Si197–O235": 2.67, "Si218–O246": 3.23}}, {"eV_higher": 1.62, "net_spin_moment_mu_B": 0, "new_bonds_angstrom": {"Si218–O278": 1.71, "O235–C284": 1.15}, "broken_bonds_angstrom": {"Si218–O235": 2.95}}]}}, {"charge": "+1", "formation_energy_eV": {"HSE06": 3.54, "HISS": 3.41, "r²SCAN": 3.73}, "in_HSE06": {"net_spin_moment_mu_B": 1, "atoms": [{"atom": "C284", "bonds_angstrom": {"O235": 1.124}, "iao_charge": 0.22}, {"atom": "C8", "bonds_angstrom": {"Si26": 1.851, "Si21": 1.871, "Si20": 1.893}, "bond_angles_degrees": [113.3, 114.5, 114.9], "iao_charge": -0.82, "iao_charge_in_the_clean_stack": -0.54}, {"atom": "O275", "bonds_angstrom": {"Si219": 1.604, "Si197": 1.663}, "bond_angles_degrees": [137.5], "iao_charge": -0.9, "iao_charge_in_the_clean_stack": -0.68}, {"atom": "Si197", "bonds_angstrom": {"O224": 1.596, "O281": 1.608, "O277": 1.623, "O275": 1.663}, "bond_angles_degrees": [104.2, 106.9, 107.8, 109.1, 113.5, 115.1], "iao_charge": 1.85, "iao_charge_in_the_clean_stack": 1.85}, {"atom": "O235", "bonds_angstrom": {"C284": 1.124}, "iao_charge": -0.22, "iao_charge_in_the_clean_stack": -0.91}, {"atom": "Si218", "bonds_angstrom": {"O281": 1.633, "O231": 1.639, "O234": 1.647, "O246": 1.649}, "bond_angles_degrees": [99.5, 103.1, 107.0, 107.5, 117.1, 123.3], "iao_charge": 1.84, "iao_charge_in_the_clean_stack": 1.84}, {"atom": "Si219", "bonds_angstrom": {"O242": 1.573, "O249": 1.6, "O275": 1.604, "O245": 1.895}, "bond_angles_degrees": [100.0, 100.9, 107.6, 109.2, 118.0, 121.6], "iao_charge": 1.83, "iao_charge_in_the_clean_stack": 1.82}, {"atom": "O281", "bonds_angstrom": {"Si197": 1.608, "Si218": 1.633}, "bond_angles_degrees": [141.7], "iao_charge": -0.91, "iao_charge_in_the_clean_stack": -0.92}], "new_bonds_angstrom": {"Si197–O275": 1.66, "Si218–O281": 1.63, "Si219–O245": 1.89, "O235–C284": 1.12}, "broken_bonds_angstrom": {"C8–O275": 4.96, "Si197–O235": 3.31, "Si218–O235": 4.09, "Si219–O281": 4.22}, "largest_move_of_a_host_atom_angstrom": {"within 5 Å": 2.94, "beyond": 3.38}, "hirshfeld_spins": {"C8": 0.62}, "hyperfine_couplings_MHz": [{"atom": "C8", "isotope": "C-13", "isotropic": 102.4, "principal_values": [37.0, 37.1, 233.2]}, {"atom": "Si26", "isotope": "Si-29", "isotropic": 36.8, "principal_values": [34.2, 36.8, 39.4]}, {"atom": "Si21", "isotope": "Si-29", "isotropic": 35.9, "principal_values": [34.1, 35.4, 38.3]}, {"atom": "Si20", "isotope": "Si-29", "isotropic": 34.6, "principal_values": [32.3, 34.8, 36.7]}], "localised_orbitals": [{"eV": 1.72, "spin": "down", "filling": 0.0, "share_on_the_near_atoms": 0.7, "largest_shares": {"C8": 0.57}}], "included_correction_for_periodic_images_eV": 0.2, "near_atoms_angstrom": {"O281": [-0.16, 0.42, 0.08], "Si197": [0.17, 0.81, 1.6], "Si218": [-0.75, 1.05, -1.31], "C284": [-1.07, -2.15, 0.05], "O224": [0.91, -0.42, 2.31], "O235": [-1.22, -2.17, 1.17], "O234": [-0.27, 0.35, -2.71], "O246": [-2.37, 0.81, -1.17], "O231": [-0.05, 2.54, -1.24], "O275": [1.24, 2.08, 1.56], "O277": [-1.15, 1.05, 2.51], "Si198": [1.88, -1.58, 2.8], "O228": [2.52, -2.3, 1.51], "Si215": [-3.75, 0.19, -0.55], "O240": [-3.73, -1.44, -0.4], "O244": [-3.92, 0.87, 0.91], "Si190": [0.98, 3.54, -1.98], "O239": [3.09, -2.64, -1.04], "Si219": [2.19, 2.86, 2.58], "O242": [3.15, 1.83, 3.28], "O249": [1.27, 3.78, 3.51], "O245": [3.44, 4.16, 1.98], "C8": [1.47, 1.66, 6.5], "Si20": [1.07, -0.12, 7.01], "Si21": [0.14, 2.91, 6.92], "Si26": [3.17, 2.22, 6.94]}}, "change of HSE06's formation energy in a cell of twice the area, eV": -0.05, "higher_forms_without_the_electronic_search": {"HSE06": [{"eV_higher": 0.09, "net_spin_moment_mu_B": 1, "new_bonds_angstrom": {"Si218–O278": 1.77, "Si218–C284": 1.81, "O235–C284": 1.35, "O246–C284": 1.33}, "broken_bonds_angstrom": {"Si218–O235": 2.63, "Si218–O246": 2.68}}, {"eV_higher": 0.23, "net_spin_moment_mu_B": 1, "new_bonds_angstrom": {"Si197–O275": 1.66, "Si218–O278": 1.76, "O235–C284": 1.12}, "broken_bonds_angstrom": {"C8–O275": 2.75, "Si197–O235": 4.15, "Si218–O235": 4.29}}], "r²SCAN": [{"eV_higher": 0.37, "net_spin_moment_mu_B": 1, "new_bonds_angstrom": {"Si197–O275": 1.66, "Si218–O278": 1.76, "O235–C284": 1.13}, "broken_bonds_angstrom": {"C8–O275": 2.73, "Si197–O235": 4.18, "Si218–O235": 4.33}}, {"eV_higher": 0.42, "net_spin_moment_mu_B": 1, "new_bonds_angstrom": {"Si218–O278": 1.76, "Si218–C284": 1.8, "O231–C284": 1.34, "O235–C284": 1.36}, "broken_bonds_angstrom": {"Si218–O231": 2.91, "Si218–O235": 2.5}}, {"eV_higher": 0.53, "net_spin_moment_mu_B": 1, "new_bonds_angstrom": {"Si218–O278": 1.77, "Si218–C284": 1.81, "O235–C284": 1.37, "O246–C284": 1.34}, "broken_bonds_angstrom": {"Si218–O235": 2.63, "Si218–O246": 2.68}}, {"eV_higher": 0.6, "net_spin_moment_mu_B": 1, "new_bonds_angstrom": {"Si197–C284": 2.0, "Si218–O278": 2.04, "Si218–C284": 2.16, "O235–C284": 1.17}, "broken_bonds_angstrom": {"Si197–O235": 2.72, "Si218–O235": 2.83}}, {"eV_higher": 0.95, "net_spin_moment_mu_B": 1, "new_bonds_angstrom": {"Si215–C284": 1.84, "Si218–O278": 1.73, "O235–C284": 1.37, "O246–C284": 1.37}, "broken_bonds_angstrom": {"Si215–O246": 2.75, "Si218–O235": 2.77}}, {"eV_higher": 1.23, "net_spin_moment_mu_B": 1, "new_bonds_angstrom": {"Si197–C284": 1.86, "Si218–O278": 1.93, "O235–C284": 1.18}, "broken_bonds_angstrom": {"Si197–O235": 2.95}}, {"eV_higher": 1.41, "net_spin_moment_mu_B": 1, "new_bonds_angstrom": {"Si218–O278": 1.95, "Si218–C284": 1.95, "O235–C284": 1.22}, "broken_bonds_angstrom": {"Si218–O235": 2.69}}]}}, {"charge": "0", "formation_energy_eV": {"HSE06": 4.24, "HISS": 4.44, "r²SCAN": 4.31}, "in_HSE06": {"net_spin_moment_mu_B": 0, "atoms": [{"atom": "C284", "bonds_angstrom": {"O235": 1.216, "Si218": 1.881, "Si197": 1.93}, "bond_angles_degrees": [113.4, 119.8, 126.8], "iao_charge": -0.19}, {"atom": "Si197", "bonds_angstrom": {"O224": 1.604, "O277": 1.607, "O281": 1.614, "C284": 1.93}, "bond_angles_degrees": [102.5, 107.3, 108.2, 109.1, 110.6, 118.7], "iao_charge": 1.63, "iao_charge_in_the_clean_stack": 1.85}, {"atom": "O235", "bonds_angstrom": {"C284": 1.216}, "iao_charge": -0.36, "iao_charge_in_the_clean_stack": -0.91}, {"atom": "Si218", "bonds_angstrom": {"O231": 1.647, "O234": 1.648, "O246": 1.652, "C284": 1.881}, "bond_angles_degrees": [101.3, 103.0, 109.0, 110.6, 111.1, 120.5], "iao_charge": 1.66, "iao_charge_in_the_clean_stack": 1.84}], "new_bonds_angstrom": {"Si197–C284": 1.93, "Si218–C284": 1.88, "O235–C284": 1.22}, "broken_bonds_angstrom": {"Si197–O235": 2.66, "Si218–O235": 2.7}, "largest_move_of_a_host_atom_angstrom": {"within 5 Å": 1.68, "beyond": 0.14}, "localised_orbitals": [{"eV": 0.17, "spin": "both", "filling": 1.0, "share_on_the_near_atoms": 0.97, "largest_shares": {"O235": 0.47, "C284": 0.2, "Si197": 0.11, "Si218": 0.09}}, {"eV": 4.09, "spin": "both", "filling": 0.0, "share_on_the_near_atoms": 0.93, "largest_shares": {"C284": 0.44, "O235": 0.3}}], "included_correction_for_periodic_images_eV": 0.0, "near_atoms_angstrom": {"C284": [0.0, 0.0, 0.0], "O235": [0.58, -1.04, -0.23], "Si218": [-0.7, 1.01, -1.42], "Si197": [-0.07, 0.44, 1.88], "O246": [-2.33, 0.86, -1.16], "O224": [0.48, -0.9, 2.57], "O231": [0.04, 2.47, -1.24], "O234": [-0.26, 0.31, -2.85], "O281": [0.96, 1.64, 2.22], "O277": [-1.49, 0.83, 2.53], "O228": [2.61, -2.16, 1.55], "Si215": [-3.69, 0.2, -0.53], "Si198": [1.86, -1.66, 2.88], "O240": [-3.58, -1.43, -0.42], "O244": [-3.9, 0.82, 0.94], "Si190": [1.06, 3.53, -1.95], "O239": [3.2, -2.52, -1.03]}}, "change of HSE06's formation energy in a cell of twice the area, eV": 0.0, "higher_forms_without_the_electronic_search": {"r²SCAN": [{"eV_higher": 0.33, "net_spin_moment_mu_B": 0, "new_bonds_angstrom": {"Si197–O275": 1.66, "Si218–O281": 1.63, "Si219–O245": 1.95, "O235–C284": 1.13}, "broken_bonds_angstrom": {"C8–O275": 4.78, "Si197–O235": 3.3, "Si218–O235": 4.08, "Si219–O281": 4.21}}, {"eV_higher": 0.94, "net_spin_moment_mu_B": 0, "new_bonds_angstrom": {"Si218–C284": 1.9, "O246–C284": 1.33}, "broken_bonds_angstrom": {"Si218–O246": 2.49}}, {"eV_higher": 1.05, "net_spin_moment_mu_B": 0, "new_bonds_angstrom": {"Si197–O275": 1.64, "Si218–O278": 1.76, "O235–C284": 1.13}, "broken_bonds_angstrom": {"C8–O275": 2.75, "Si197–O235": 4.16, "Si218–O235": 4.39}}, {"eV_higher": 1.22, "net_spin_moment_mu_B": 0, "new_bonds_angstrom": {"Si197–O275": 1.63, "Si218–O278": 1.89, "Si218–C284": 2.23, "O235–C284": 1.12}, "broken_bonds_angstrom": {"C8–O275": 2.71, "Si197–O235": 3.68, "Si218–O235": 3.26}}, {"eV_higher": 1.51, "net_spin_moment_mu_B": 2, "new_bonds_angstrom": {"Si197–C284": 1.78, "O235–C284": 1.3}, "broken_bonds_angstrom": {"Si197–O235": 2.9}}, {"eV_higher": 2.06, "net_spin_moment_mu_B": 0, "new_bonds_angstrom": {"Si197–C284": 1.86, "O235–C284": 1.27}, "broken_bonds_angstrom": {"Si197–O235": 2.88}}, {"eV_higher": 2.1, "net_spin_moment_mu_B": 0, "new_bonds_angstrom": {"Si218–C284": 1.87, "O235–C284": 1.33}, "broken_bonds_angstrom": {"Si218–O235": 2.34}}]}}, {"charge": "−1", "formation_energy_eV": {"HSE06": 7.15, "HISS": 7.66, "r²SCAN": 6.44}, "in_HSE06": {"net_spin_moment_mu_B": 1, "atoms": [{"atom": "C284", "bonds_angstrom": {"O235": 1.124}, "iao_charge": 0.22}, {"atom": "Si219", "bonds_angstrom": {"O275": 1.604, "O242": 1.608, "O249": 1.641}, "bond_angles_degrees": [108.2, 109.7, 110.3], "iao_charge": 1.38, "iao_charge_in_the_clean_stack": 1.82}, {"atom": "C8", "bonds_angstrom": {"Si26": 1.798, "Si21": 1.811, "Si20": 1.826}, "bond_angles_degrees": [110.4, 111.5, 112.3], "iao_charge": -1.18, "iao_charge_in_the_clean_stack": -0.54}, {"atom": "O275", "bonds_angstrom": {"Si197": 1.594, "Si219": 1.604}, "bond_angles_degrees": [157.4], "iao_charge": -0.93, "iao_charge_in_the_clean_stack": -0.68}, {"atom": "Si197", "bonds_angstrom": {"O275": 1.594, "O224": 1.603, "O277": 1.609, "O281": 1.618}, "bond_angles_degrees": [105.5, 107.0, 108.4, 109.5, 111.5, 114.8], "iao_charge": 1.84, "iao_charge_in_the_clean_stack": 1.85}, {"atom": "O235", "bonds_angstrom": {"C284": 1.124}, "iao_charge": -0.21, "iao_charge_in_the_clean_stack": -0.91}, {"atom": "Si218", "bonds_angstrom": {"O281": 1.619, "O231": 1.645, "O246": 1.652, "O234": 1.658}, "bond_angles_degrees": [101.4, 103.9, 106.0, 108.2, 115.1, 122.6], "iao_charge": 1.83, "iao_charge_in_the_clean_stack": 1.84}, {"atom": "O281", "bonds_angstrom": {"Si197": 1.618, "Si218": 1.619}, "bond_angles_degrees": [142.8], "iao_charge": -0.92, "iao_charge_in_the_clean_stack": -0.92}], "new_bonds_angstrom": {"Si197–O275": 1.59, "Si218–O281": 1.62, "O235–C284": 1.12}, "broken_bonds_angstrom": {"C8–O275": 4.59, "Si197–O235": 4.07, "Si218–O235": 3.2, "Si219–O281": 4.12}, "largest_move_of_a_host_atom_angstrom": {"within 5 Å": 3.07, "beyond": 1.15}, "hirshfeld_spins": {"Si219": 0.61}, "hyperfine_couplings_MHz": [{"atom": "Si219", "isotope": "Si-29", "isotropic": -1136.9, "principal_values": [-1257.2, -1077.1, -1076.5]}, {"atom": "O275", "isotope": "O-17", "isotropic": -105.1, "principal_values": [-121.0, -97.8, -96.5]}, {"atom": "O242", "isotope": "O-17", "isotropic": -66.0, "principal_values": [-83.7, -57.6, -56.8]}, {"atom": "O249", "isotope": "O-17", "isotropic": -35.9, "principal_values": [-67.5, -20.6, -19.5]}], "localised_orbitals": [{"eV": 1.3, "spin": "up", "filling": 1.0, "share_on_the_near_atoms": 0.78, "largest_shares": {"Si219": 0.37, "C8": 0.2, "O249": 0.06}}, {"eV": 1.5, "spin": "down", "filling": 1.0, "share_on_the_near_atoms": 0.71, "largest_shares": {"C8": 0.56}}, {"eV": 1.61, "spin": "up", "filling": 1.0, "share_on_the_near_atoms": 0.76, "largest_shares": {"C8": 0.36, "Si219": 0.2}}], "included_correction_for_periodic_images_eV": 0.03, "near_atoms_angstrom": {"O281": [-0.35, 0.29, 0.08], "Si197": [-0.15, 0.5, 1.67], "Si218": [-0.81, 1.05, -1.28], "O224": [0.37, -0.87, 2.32], "C284": [-1.25, -2.21, -0.15], "O275": [1.01, 1.59, 1.8], "O234": [-0.32, 0.34, -2.69], "O235": [-1.18, -2.12, -1.27], "O231": [-0.03, 2.49, -1.2], "O246": [-2.46, 0.92, -1.18], "O277": [-1.47, 0.93, 2.47], "O228": [2.45, -2.14, 1.45], "Si198": [1.72, -1.61, 2.78], "Si215": [-3.8, 0.26, -0.52], "O240": [-3.76, -1.37, -0.47], "Si190": [1.02, 3.48, -1.96], "O239": [3.07, -2.57, -1.06], "Si219": [1.92, 2.7, 2.52], "O244": [-3.98, 0.8, 0.97], "O242": [3.06, 1.99, 3.4], "O249": [1.0, 3.63, 3.52], "C8": [1.49, 1.63, 6.37], "Si20": [1.12, -0.06, 6.97], "Si21": [0.23, 2.83, 6.86], "Si26": [3.12, 2.18, 6.91]}}, "change of HSE06's formation energy in a cell of twice the area, eV": 0.01, "higher_forms_without_the_electronic_search": {"r²SCAN": [{"eV_higher": 0.03, "net_spin_moment_mu_B": 1, "new_bonds_angstrom": {"Si197–O275": 1.6, "Si218–O281": 1.62, "O235–C284": 1.13}, "broken_bonds_angstrom": {"C8–O275": 4.54, "Si197–O235": 4.05, "Si218–O235": 3.2, "Si219–O281": 4.12}}, {"eV_higher": 0.66, "net_spin_moment_mu_B": 1, "new_bonds_angstrom": {"Si197–O275": 1.67, "Si218–C284": 1.89, "O235–C284": 1.17}, "broken_bonds_angstrom": {"C8–O275": 2.8, "Si197–O235": 3.25, "Si218–O235": 2.74}}]}}, {"charge": "−2", "formation_energy_eV": {"HSE06": 10.25, "HISS": 11.26, "r²SCAN": 9.27}, "in_HSE06": {"net_spin_moment_mu_B": 0, "atoms": [{"atom": "C284", "bonds_angstrom": {"O235": 1.224, "Si218": 1.881, "Si197": 1.989}, "bond_angles_degrees": [113.2, 119.5, 126.7], "iao_charge": -0.18}, {"atom": "C8", "bonds_angstrom": {"Si26": 1.786, "Si21": 1.803, "Si20": 1.828}, "bond_angles_degrees": [112.4, 112.4, 112.6], "iao_charge": -1.18, "iao_charge_in_the_clean_stack": -0.54}, {"atom": "O275", "bonds_angstrom": {"Si219": 1.594, "Si197": 1.815}, "bond_angles_degrees": [90.9], "iao_charge": -0.97, "iao_charge_in_the_clean_stack": -0.68}, {"atom": "Si197", "bonds_angstrom": {"O224": 1.657, "O277": 1.666, "O281": 1.709, "O275": 1.815, "C284": 1.989}, "iao_charge": 1.58, "iao_charge_in_the_clean_stack": 1.85}, {"atom": "O235", "bonds_angstrom": {"C284": 1.224}, "iao_charge": -0.42, "iao_charge_in_the_clean_stack": -0.91}, {"atom": "Si218", "bonds_angstrom": {"O231": 1.656, "O246": 1.669, "O234": 1.674, "C284": 1.881}, "bond_angles_degrees": [103.9, 106.7, 107.9, 108.3, 110.7, 119.3], "iao_charge": 1.62, "iao_charge_in_the_clean_stack": 1.84}], "new_bonds_angstrom": {"Si197–O275": 1.82, "Si197–C284": 1.99, "Si218–C284": 1.88, "O235–C284": 1.22}, "broken_bonds_angstrom": {"C8–O275": 2.99, "Si197–O235": 2.8, "Si218–O235": 2.62}, "largest_move_of_a_host_atom_angstrom": {"within 5 Å": 1.68, "beyond": 0.29}, "localised_orbitals": [{"eV": 2.24, "spin": "both", "filling": 1.0, "share_on_the_near_atoms": 0.97, "largest_shares": {"O235": 0.42, "C284": 0.23, "Si218": 0.1, "Si197": 0.09}}], "included_correction_for_periodic_images_eV": 0.45, "near_atoms_angstrom": {"C284": [-0.02, -0.03, 0.08], "O235": [0.61, -1.01, -0.3], "Si218": [-0.72, 1.0, -1.33], "Si197": [-0.02, 0.45, 2.01], "O281": [1.0, 1.77, 1.61], "O224": [0.44, -1.11, 2.34], "O246": [-2.37, 0.85, -1.15], "O231": [-0.02, 2.5, -1.26], "O234": [-0.3, 0.33, -2.81], "O277": [-1.61, 0.79, 2.37], "Si215": [-3.71, 0.17, -0.52], "Si198": [1.8, -1.73, 2.84], "O228": [2.62, -2.3, 1.57], "O275": [0.45, 0.89, 3.71], "O240": [-3.61, -1.47, -0.45], "Si219": [1.36, 2.08, 3.18], "Si190": [1.02, 3.54, -1.93], "O244": [-4.03, 0.72, 0.95], "O239": [3.19, -2.62, -1.02], "C8": [1.51, 1.65, 6.4], "Si20": [1.12, -0.05, 6.96], "Si21": [0.22, 2.83, 6.85], "Si26": [3.13, 2.18, 6.91]}}, "change of HSE06's formation energy in a cell of twice the area, eV": 0.17, "higher_forms_without_the_electronic_search": {"r²SCAN": [{"eV_higher": 0.51, "net_spin_moment_mu_B": 0, "new_bonds_angstrom": {"Si196–O275": 1.85, "Si197–Si218": 2.41, "O235–C284": 1.13}, "broken_bonds_angstrom": {"C8–O275": 3.08, "Si197–O235": 3.84, "Si218–O235": 4.25}}, {"eV_higher": 0.63, "net_spin_moment_mu_B": 0, "new_bonds_angstrom": {"Si197–O275": 1.56, "Si218–O281": 1.61, "O235–C284": 1.13}, "broken_bonds_angstrom": {"C8–O275": 4.48, "Si197–O235": 3.22, "Si218–O235": 3.93, "Si219–O281": 4.11}}]}}], "to_add_to_HSE06's_formation_energies_eV": {"with C from 4H-SiC that is in equilibrium with the element Si": 0.55}, "charges_tried_and_not_held": {"r²SCAN": {"−3": "an electron lay in the stack's own empty states, wholly or in part", "−4": "an electron lay in the stack's own empty states, wholly or in part"}}, "agreement_of_the_functionals": {"formation_energies_of_one_sign": "5 of 5"}, "run_times": ["r²SCAN relaxation in our DFT code, 46 runs (283 to 284 atoms): 42 to 1,468 s each on 16 vCPUs (AMD EPYC, AMD EPYC 9755, Intel Xeon, Intel Xeon 6975P-C, Intel Xeon Platinum 8488C).", "search of the defect's forms with the learned potential PET-MAD, 2 runs (284 atoms): 618 to 733 s each on 16 vCPUs (AMD EPYC).", "r²SCAN single point with a search for lower states in our DFT code, 6 runs (283 to 284 atoms): 96 to 300 s each on 16 vCPUs (AMD EPYC, Intel Xeon 6975P-C).", "r²SCAN rough single points on the proposed forms in our DFT code, 7 runs (284 atoms): 80 to 216 s each on 16 vCPUs (AMD EPYC, Intel Xeon, Intel Xeon 6975P-C).", "relaxations with a learned potential, and not DFT, 18 runs (284 atoms): 9 to 18 s each on one shared H100.", "r²SCAN single point with a search for lower states in our DFT code, 5 runs (284 atoms): 13 to 16 s each on one H100.", "HSE06 relaxation in our DFT code (283 atoms): 272 s on 16 vCPUs (AMD EPYC).", "HSE06 single point with a search for lower states in our DFT code, 14 runs (283 to 284 atoms): 31 to 150 s each on one H100.", "HSE06 relaxation in our DFT code, 14 runs (284 to 567 atoms): 14 to 77 s each on one H100.", "r²SCAN relaxation in our DFT code, 9 runs (283 to 284 atoms): 12 to 34 s each on one H100.", "HISS single point with a search for lower states in our DFT code, 5 runs (284 atoms): 48 to 51 s each on one H100.", "HISS single point with a search for lower states in our DFT code (283 atoms): 56 s on one H200.", "TASK single point with a search for lower states in our DFT code, 5 runs (284 atoms): 11 to 14 s each on one H100.", "TASK single point with a search for lower states in our DFT code (283 atoms): 86 s on 16 vCPUs (AMD EPYC).", "HSE06 relaxation in our DFT code (566 atoms): 36 s on one H200."]}